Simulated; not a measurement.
{"formula": "ZrRhBi", "space_group": "F-43m", "property": "phonon spectrum", "method": {"name": "harmonic phonons by finite displacements in r²SCAN", "program": "The DFT code for the forces and phonopy 4.13 for the interpolation, with our own scripts for the force constants and sums", "known_error": "In our tests of r²SCAN on insulators without moments, the highest optical frequency at Γ, without any longitudinal shift, was typically 1.3% from the measured one (91 crystals) and the entropy at 298 K 1.2% (62), with nine in ten within about 6 and 4%, but one soft polar mode was 30% too low."}, "notes": ["The force constants are from frozen waves at 8 distinct wavevectors, on a superlattice that is at least 18 Å across.", "The LO–TO splitting is from Born charges and ε∞ found by perturbation theory with r²SCAN.", "The optical frequencies at Γ are without the shift of the longitudinal modes.", "The sums over the modes are given whether or not the crystal survives to each temperature, and leave out anharmonicity and thermal expansion.", "An instability between the calculated wavevectors could be missed, as could a weak one to a uniform strain.", "The Debye temperature is that of a Debye spectrum with the same mean frequency, and can lie far from the usual one, which rests on the sound waves.", "The dispersion's lines are in the reciprocal axes of the conventional cell, and run from Γ up to the wave that doubles the primitive cell. A point with * is interpolated, which is least sure for the lowest branches, and can make a real mode imaginary. At ζ = 0 the longitudinal modes have their shift for that direction.", "The vibrations are calculated without spin–orbit coupling, which can shift them with such heavy atoms."], "caution": "The crystal's structure or ground state is in some doubt; see the notes after the results.", "structure": {"cell": {"a": 6.406}, "sites": [["Zr", "4a", 0, 0, 0], ["Rh", "4c", 0.25, 0.25, 0.25], ["Bi", "4b", 0.5, 0.5, 0.5]], "relaxed_in": "r²SCAN", "starting_structure": "a calculated one, made by putting other elements into a structure from the Materials Project or the Crystallography Open Database and relaxing it with the learned potential PET-OMat"}, "values": {"has_imaginary_modes": false, "highest_frequency_cm-1": 226, "optical_frequencies_at_gamma_cm-1": [159, 159, 159, 192, 192, 192], "highest_longitudinal_frequency_at_gamma_cm-1": 226, "frequencies_at_zone_boundary_cm-1": {"X": [79, 79, 92, 154, 154, 190, 190, 190, 198], "L": [84, 84, 120, 147, 147, 170, 184, 184, 211]}, "dispersion_cm-1": {"(ζ, 0, 0)": {"ζ = 0": [0, 0, 0, 159, 159, 159, 192, 192, 226], "ζ = 1/4*": [29, 29, 59, 153, 160, 160, 192, 192, 226], "ζ = 1/2": [55, 55, 105, 140, 161, 161, 190, 190, 222], "ζ = 3/4*": [73, 73, 101, 158, 158, 165, 190, 190, 213], "ζ = 1": [79, 79, 92, 154, 154, 190, 190, 190, 198]}, "(ζ, ζ, 0)": {"ζ = 0": [0, 0, 0, 159, 159, 159, 192, 192, 226], "ζ = 1/4*": [42, 44, 78, 154, 154, 162, 189, 191, 225], "ζ = 1/2": [75, 82, 111, 143, 152, 173, 185, 187, 213], "ζ = 3/4*": [87, 87, 97, 148, 159, 175, 186, 192, 202], "ζ = 1": [79, 79, 92, 154, 154, 190, 190, 190, 198]}, "(ζ, ζ, ζ)": {"ζ = 0": [0, 0, 0, 159, 159, 159, 192, 192, 226], "ζ = 1/8*": [27, 27, 50, 158, 158, 159, 191, 191, 226], "ζ = 1/4": [52, 52, 91, 155, 155, 159, 188, 188, 224], "ζ = 3/8*": [74, 74, 114, 150, 150, 164, 185, 185, 217], "ζ = 1/2": [84, 84, 120, 147, 147, 170, 184, 184, 211]}}, "density_of_states": {"bin_width_cm-1": 20, "percent_of_modes": [0, 1, 3, 8, 14, 8, 0, 22, 11, 22, 9, 2]}, "mean_frequency_cm-1": 146, "mean_frequency_by_element_cm-1": {"Zr": 168, "Rh": 159, "Bi": 111}, "debye_temperature_of_the_mean_frequency_K": 280, "widest_gap_cm-1": 20, "branch_groups": [{"branches": 3, "range_cm-1": [0, 120], "kinetic_energy_percent": {"Bi": 72, "Rh": 17, "Zr": 11}}, {"branches": 6, "range_cm-1": [140, 226], "kinetic_energy_percent": {"Zr": 44, "Rh": 41, "Bi": 14}}], "zero_point_energy_meV_per_atom": 27.1, "vibrational_free_energy_meV_per_atom": {"50 K": 27, "100 K": 22, "200 K": 1, "298 K": -31, "600 K": -173, "1000 K": -422}, "vibrational_entropy_J_per_K_mol_atoms": {"50 K": 3.8, "100 K": 12.6, "200 K": 26.8, "298 K": 36.1, "600 K": 53.1, "1000 K": 65.7}, "isochoric_heat_capacity_J_per_K_mol_atoms": {"50 K": 8.1, "100 K": 17.3, "200 K": 22.6, "298 K": 23.8, "600 K": 24.7, "1000 K": 24.8}, "isochoric_specific_heat_at_298_K_J_per_g_K": 0.177, "mean_on_site_force_constant_N_per_m": {"Zr": 160, "Rh": 164, "Bi": 173}, "rms_displacement_along_one_axis_at_298_K_Å": {"Zr": 0.068, "Rh": 0.07, "Bi": 0.069}, "rms_displacement_along_one_axis_at_0_K_Å": {"Zr": 0.035, "Rh": 0.034, "Bi": 0.029}}, "ground_state": {"method": "r²SCAN", "program": "dft", "energy_above_hull_meV_per_atom": 0, "magnetic_order": "none"}, "notes_on_the_results": {"notes": ["The zone's boundary is listed only where a wave doubles the cell. The softest mode there has 72% of its kinetic energy on Bi and 18% on Rh, and moves the atoms mostly across the wavevector. Bi moves furthest.", "The remaining notes are on the crystal's structure and ground state.", "Spin–orbit coupling narrows the gap in r²SCAN little, if at all. In our tests on such compounds of Pb, Bi or Po, that gap was typically 20 to 30% narrower than HSE06's, which may itself be too wide."]}, "run_times": {"this_property": ["r²SCAN single point, 8 runs: from 6 s (3 atoms, 8×8×8 k-mesh) to 25 s (6 atoms, 256 k-points) on 4 vCPUs (AMD EPYC), summing to 2.6 min.", "r²SCAN single point, 16 runs (12 atoms, 128 k-points): 14 to 20 s each on 16 vCPUs (AMD EPYC), summing to 4.3 min.", "r²SCAN DFPT permittivity and Born charges with their ground state (3 atoms, 7×7×7 k-mesh, further k-points of its own for the field's response): 20 s on 4 vCPUs (Intel Xeon Platinum 8488C).", "phonopy, phonon spectrum and thermal properties from given force constants (3 atoms): 3 s on 4 vCPUs (Intel Xeon).", "phonopy, phonon density of states from given force constants (3 atoms): 2 s on 4 vCPUs (Intel Xeon).", "phonopy, phonon dispersion from given force constants (3 atoms): 2 s on 4 vCPUs (Intel Xeon).", "Together these used 80 vCPU-minutes."]}}